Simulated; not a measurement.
{"formula": "K2Ag2GeS4", "space_group": "Fddd", "property": "spin–orbit splittings at the band edges", "method": {"name": "r²SCAN with spin–orbit coupling", "program": "dft", "known_error": "In our tests on 11 semiconductors with no atom heavier than tellurium, r²SCAN's split-off energies were typically 5% under the measured ones (in Carrier and Wei, arXiv:cond-mat/0403409), while its gaps are usually too narrow, and its spin splittings have had only one test against measurement (Sakano et al., arXiv:1205.3005)."}, "notes": ["The bands, and so the gap, were made self-consistent with spin–orbit coupling, with no atom moved.", "The crystal has an inversion, which with time reversal keeps every level twofold, so no band's spins are split.", "The remaining notes are on the crystal's structure and ground state.", "The crystal's relaxation began in space group C2/c with 18 atoms in the primitive cell, and ended within 0.03 Å of the higher symmetry of space group Fddd.", "r²SCAN puts Cu's and Ag's filled d levels too high, so such a compound's gap is typically 0.6 to 1.1 eV too narrow, and can close."], "values": {"r²SCAN_gap_without_the_coupling_eV": 2.14, "r²SCAN_gap_with_the_coupling_eV": 2.13, "valence_top_at": "Γ", "conduction_bottom_at": "Γ", "valence_spin_splitting_meV": 0, "valence_spin_splitting_coefficient_α_eV_Å": 0, "conduction_spin_splitting_meV": 0, "conduction_spin_splitting_coefficient_α_eV_Å": 0}, "structure": {"origin_choice": 2, "cell": {"a": 6.378, "b": 13.378, "c": 21.075}, "sites": [["K", "16g", 0.125, 0.125, 0.3123], ["Ag", "16g", 0.125, 0.125, 0.5516], ["Ge", "8a", 0.125, 0.125, 0.125], ["S", "32h", 0.0668, 0.273, 0.4357]], "relaxed_in": "r²SCAN", "starting_structure": "a measured one from the Crystallography Open Database"}, "ground_state": {"method": "r²SCAN", "program": "dft", "energy_above_hull_meV_per_atom": 0, "magnetic_order": "none"}, "notes_on_the_results": {"notes": ["Without the coupling, neither edge is a threefold level that lies clear of the other bands, so no split-off energy is given."]}, "run_times": {"this_property": ["r²SCAN+SOC single point with band energies (18 atoms, 24 k-points, with a search for the band edges over many further k-points): 29 s on 16 vCPUs (AMD EPYC)."]}}